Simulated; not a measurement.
{"formula": "ScCo2Zn4", "space_group": "I4/mmm", "property": "altermagnetism and spin splitting", "method": {"name": "r²SCAN", "program": "dft", "known_error": "Its classing of a given order agreed with a second analysis for all 137 antiferromagnets in our tests, so it is as sure as the calculated order and structure."}, "notes": ["The remaining notes are on the crystal's structure and ground state.", "r²SCAN puts the magnetic metals Cr, Fe and Co too low in energy beside many of their compounds, so one that has been made can seem unstable, most of all where that element is among its competing phases.", "r²SCAN can give a metal moments that are too large, or that the real one lacks, and can choose the wrong order."], "values": {"is_altermagnet": false, "largest_spin_moment_within_a_sphere_μB": 1.73}, "structure": {"cell": {"a": 6.331, "c": 4.826}, "sites": [["Sc", "2a", 0, 0, 0], ["Co", "4d", 0, 0.5, 0.25], ["Zn", "8h", 0.3049, 0.3049, 0]], "relaxed_in": "r²SCAN", "starting_structure": "a calculated one from the Alexandria database"}, "ground_state": {"method": "r²SCAN", "program": "dft", "energy_above_hull_meV_per_atom": 20, "magnetic_order": "antiferromagnetic"}, "notes_on_the_results": {"notes": ["In the calculated order, spins are parallel out to 2.41 Å, and opposed in 3/4 of the Co–Co pairs at 4.48 Å and in none at 4.83 Å. The real crystal's pattern can be another.", "It isn't an altermagnet, since a translation takes one spin's atoms to the other's, which makes the two spins' bands the same at every k-point. None of the orders that were searched is one."]}}